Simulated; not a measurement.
{"formula": "TaFe2Rh", "space_group": "P4/mmm", "property": "electric field gradients and quadrupole couplings", "method": {"name": "r²SCAN", "program": "dft", "known_error": "In our tests on 74 crystals, none a known magnet or with a U, 83 quadrupole couplings lay typically 10% from the measured ones, but small ones can be far off, and in four salts with nearly degenerate d orbitals Fe's Mössbauer splittings were mostly 1.6 to 3 times too large."}, "notes": ["The gradients are for atoms at rest. Vzz is the tensor's principal value of largest size. A coupling is the size of eQVzz/h, for the isotope's tabulated quadrupole moment Q (Stone, IAEA, INDC(NDS)-0833, 2021).", "Spin–orbit coupling is left out, which can move the gradients at and beside Ta. In our tests it moved some heavy elements' by next to nothing, and Bi's in Bi₂Se₃ by over half.", "The gradients are those of the magnetic state, whose order, uneven filling of the orbitals or slight distortion can give a site a gradient or an asymmetry that the structure's symmetry forbids. Where it makes a site's atoms differ, the largest is given. An NQR line leaves out the hyperfine field of that order, which would split it.", "The remaining notes are on the crystal's structure and ground state.", "r²SCAN puts the magnetic metals Cr, Fe and Co too low in energy beside many of their compounds, so one that has been made can seem unstable, most of all where that element is among its competing phases.", "r²SCAN can give a metal moments that are too large, or that the real one lacks, and can choose the wrong order."], "caution": "Some of these results are doubtful; see the notes after them.", "values": {"sites": {"Ta": {"Vzz_1e21_V_per_m2": 1.21, "asymmetry": 0.0, "Vzz_axis": "along c", "isotope": "181Ta", "quadrupole_coupling_size_MHz": 93.1, "highest_NQR_line_MHz": 20.0}, "Fe": {"Vzz_1e21_V_per_m2": 2.95, "asymmetry": 0.64}, "Rh": {"Vzz_1e21_V_per_m2": -5.33, "asymmetry": 0.0}}}, "structure": {"cell": {"a": 3.746, "c": 3.873}, "sites": [["Ta", "1a", 0, 0, 0], ["Fe", "2e", 0, 0.5, 0.5], ["Rh", "1c", 0.5, 0.5, 0]], "relaxed_in": "r²SCAN", "starting_structure": "a calculated one from the Alexandria database"}, "ground_state": {"method": "r²SCAN", "program": "dft", "energy_above_hull_meV_per_atom": 107, "magnetic_order": "ferrimagnetic"}, "notes_on_the_results": {"notes": ["By Löwdin's projections, Ta's d orbitals hold 4.06 electrons, and dxy + dx²−y² − (dxz + dyz)/2 − dz² is −0.04, with z along the axis of Vzz. These counts move charge from anions to cations, so they compare only between sites with like neighbours, and to about 0.03 electron. A positive imbalance makes Vzz more positive, but uneven p orbitals, which aren't counted, often outweigh it.", "At Fe and Rh, a coarser mesh of k-points may change the gradient by up to a quarter, or by 0.04 × 10²¹ V/m² where it is small."]}, "run_times": {"this_property": ["r²SCAN single point with electric field gradients, 2 runs (4 atoms, spin-polarised): 69 s (17,640 k-points) and 79 s (7,168 k-points) on 16 vCPUs.", "r²SCAN single point (4 atoms, 3,920 k-points, spin-polarised): 2.7 min on 4 vCPUs (Intel Xeon).", "Together these used 50 vCPU-minutes."]}}